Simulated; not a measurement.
{"formula": "ZnFeSnO4", "space_group": "Imma", "property": "effective masses", "method": {"name": "r²SCAN+U without spin–orbit coupling or phonons, as the bare bands' conductivity masses, averaged over each edge's carriers at 300 K", "program": "The DFT code and BoltzTraP2 26.3.1"}, "notes": ["A carrier's mass is the harmonic mean over directions.", "The distance to the next band is the least at one k-point, among the states within 0.1 eV of the edge.", "The moments are held in their order, which a real crystal may have lost at 300 K. Another order, even of nearly the same energy, can halve or double a heavy mass.", "Values are capped at 50 mₑ. A heavier mass is only rough, and the interpolation's noise can make it far too light.", "These masses can depend strongly on the U, and with the same U two codes differed by a quarter in one of our tests. Real carriers in such a crystal may hop as small polarons, which are left out.", "The remaining notes are on the crystal's structure and ground state.", "In our tests on oxides, the gap in r²SCAN with a U missed measured ones by 0.5 eV on average, and was about as often too wide as too narrow.", "r²SCAN+U can choose the wrong magnetic order, or give one to a crystal that really has none."], "caution": "Some of these results are doubtful; see the notes after them.", "values": {"electron_mass_mₑ": 0.29, "electron_masses_by_direction_mₑ": {"along c": 0.28, "along b": 0.29, "along a": 0.29}, "electron_density_of_states_mass_mₑ": 0.28, "effective_density_of_conduction_states_at_300_K_per_cm3": 3.7e+18, "distance_to_the_next_conduction_band_of_its_spin_eV": 2.55, "hole_mass_mₑ": 11, "hole_masses_by_direction_mₑ": {"along c": 4.7, "along b": 16, "along a": "over 50"}, "hole_density_of_states_mass_mₑ": 12, "effective_density_of_valence_states_at_300_K_per_cm3": 1.1e+21, "distance_to_the_next_valence_band_of_its_spin_eV": 0.0}, "structure": {"cell": {"a": 5.964, "b": 6.271, "c": 8.805}, "sites": [["Zn", "4e", 0, 0.25, 0.6419], ["Fe", "4c", 0.25, 0.25, 0.25], ["Sn", "4a", 0, 0, 0], ["O", "8h", 0, 0.0118, 0.232], ["O", "8i", 0.2343, 0.25, 0.0005]], "relaxed_in": "r²SCAN+U (U = 2.5 eV on Fe)", "starting_structure": "a calculated one from the Alexandria database"}, "ground_state": {"method": "r²SCAN+U", "program": "dft", "energy_above_hull_meV_per_atom": 1, "magnetic_order": "antiferromagnetic"}, "notes_on_the_results": {"notes": ["Holes: 4.69 mₑ along c, 15.6 along b and 250 along a, with a harmonic mean of 10.7. Their density-of-states mass, with all bands and valleys, is 12.2 mₑ. At the edge's own wavevector, the next band of its spin lies 0.26 eV lower. Among the states within 0.1 eV of the edge, that vertical distance falls to zero.", "The gap of these bands, 0.46 eV, is well under HSE06's, 0.94, but HSE06 can overstate the gaps of such compounds, so either may be the nearer.", "The real crystal may be a metal, without these band edges.", "The magnetic cell is twice as large as the crystal's primitive cell. That folds the bands, so the next band can be the same one, brought from another wavevector.", "The remaining notes are on the crystal's structure and ground state.", "The lowest calculated mixture of competing phases rests on the fitted energy of Fe, with which that metal's compounds are usually off by 0.1 eV for each of its atoms, and seldom by over 0.3. Alloys and other metal-rich compounds of Fe are left out in r²SCAN+U, and one of them might lower the mixture."], "on_the_method": {"known_error": "We have no test on magnets or on bands as narrow as its holes', whose masses depend strongly on the functional and the U, and whose real carriers often hop as small polarons."}}, "run_times": {"this_property": ["r²SCAN+U single point with band energies, 7 runs (28 atoms, 144 k-points, spin-polarised): from 15 s (bands at 1 k-point) to 88 s (bands at 320 k-points) on 16 vCPUs (AMD EPYC), summing to 5.8 min.", "BoltzTraP2, band interpolation and Boltzmann transport (28 atoms, 6 bands, 379 irreducible k-points): 16 s on 4 vCPUs (AMD EPYC).", "Together these used 93 vCPU-minutes."]}}